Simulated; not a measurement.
{"formula": "BiIrS", "space_group": "P2_13", "property": "point defect", "of": {"defect": "O on S's site"}, "method": {"name": "r²SCAN supercell at one k-point, searched from several starting structures in PBEsol, corrected for its size, and set against HSE06's band edges", "program": "VASP 6.6.1, with our DFT code for the band edges and the permittivity, and pydefect 0.10.1 for the correction", "known_error": "This sort of defect wasn't checked systematically, but donors' levels deeper than 0.1 eV were 0.4 eV from measured ones on average, and anion vacancies' 0.6 eV; formation energies were 0.5 eV off for Schottky and Frenkel pairs, nearly all in halides, and a like calculation of neutral oxygen vacancies was 0.8 eV off."}, "notes": ["O₂ is taken as no richer than at 1000 K and 1 bar, and all else is at 0 K.", "The remaining notes are on the crystal's structure and ground state.", "Without spin–orbit coupling, the gap in r²SCAN of a compound of Pb, Bi or Po can be far wider than the real one, as it is in PbTe and Bi₂Te₃.", "With spin–orbit coupling a gap in r²SCAN is usually too narrow, so it needn't be nearer the real one than the gap without."], "caution": "Some of these results are doubtful; see the notes after them.", "values": {"host_band_gap_eV": 1.4, "stable_charges": [0], "transition_levels": [], "formation_energy_with_fermi_level_at_valence_band_top_eV": {"+2": 2.41, "+1": 2.09, "0": 1.79}, "formation_energy_with_fermi_level_in_mid_gap_eV": 1.79, "growth_for_these_energies": {"favours_the_defect": "most", "chemical_potentials_from_elements_at_0_K_eV": {"O": -2.09, "S": -0.94}, "in_equilibrium_with": ["elemental Ir", "solid IrBi₂ from the Materials Project", "solid Bi₁₄O₂₀(SO₄) from the Materials Project"]}}, "structure": {"cell": {"a": 6.185}, "sites": [["Bi", "4a", 0.3711, 0.3711, 0.3711], ["Ir", "4a", 0.0217, 0.0217, 0.0217], ["S", "4a", 0.6175, 0.6175, 0.6175]], "relaxed_in": "r²SCAN", "starting_structure": "a calculated one from the Materials Project"}, "ground_state": {"method": "r²SCAN", "program": "our DFT code", "energy_above_hull_meV_per_atom": 0, "magnetic_order": "none"}, "notes_on_the_results": {"notes": ["Charges from +2 to −2 were calculated, in a supercell of 48 atoms whose images lie 10.7 Å apart. There, at one mean-value k-point, away from Γ, VASP relaxed 14 defect structures with PBEsol, and then, with r²SCAN, the best at each charge that the defect held. A relaxation stops, often at its first step in the second functional, once it is predicted to gain under 4 meV more in the first or 8 meV in the second, and that gain is counted. One that runs out of steps may have up to 50 meV left. The size correction (after Kumagai and Oba) uses a static permittivity of 26.", "Aligned by the mean electrostatic potential, HSE06's valence-band top lies 0.31 eV below r²SCAN's, and its conduction-band bottom 0.15 eV above r²SCAN's, whose gap is 0.94 eV with the supercell's settings. These values leave out spin–orbit coupling, which narrows the ground state's gap by 0.18 eV. Unless it is said below, a deep level stays put while those edges move, so its depth changes by that edge's shift.", "The defect is neutral at every Fermi level, with no level in the gap. No positive state was found to be stable in the gap (though the crossing (+1/0) lies only 0.30 eV inside the valence band).", "At a charge of 0, it has 1 Bi at 2.25 Å and 3 Ir at 2.46 to 2.58 Å, where S had 3 Ir at 2.46 Å and 1 Bi at 2.64 Å.", "At a charge of +2 it or the atoms near it can rearrange, but the best such structure that was found misses being stable by 0.62 eV where it comes nearest: it has 2 Ir at 2.12 to 2.32 Å and 1 Bi at 2.30 Å, where S had 3 Ir at 2.46 Å and 1 Bi at 2.64 Å (of which 1 Ir is now 3.25 Å away), and lies 0.7 Å off the site.", "At a charge of +1, where it isn't stable, the last carriers may be the band's own, which only so small a cell holds near the defect. An electron that might trap itself beside it wasn't sought. Only the nearest neighbours are listed, so longer bonds may be left out."]}, "run_times": {"this_property": ["Our DFT code, r²SCAN single point (12 atoms, 54 k-points): 10 s on 4 vCPUs (AMD EPYC).", "Our DFT code, HSE06 single point with band energies (12 atoms, 54 k-points, bands at 4 k-points): 89 s on 16 vCPUs (AMD EPYC).", "Our DFT code, r²SCAN single point with band energies (12 atoms, 5×5×5 k-mesh, bands at 4 k-points): 10 s on 4 vCPUs (AMD EPYC).", "Our DFT code, r²SCAN DFPT Γ-point phonons, permittivity and Born charges with their ground state (12 atoms, 5×5×5 k-mesh, further k-points of its own for the field's response): 46 s on 16 vCPUs (AMD EPYC).", "pydefect, finite-size charge corrections, 15 runs: 2 to 3 s each on 4 vCPUs (Intel Xeon), summing to 31 s.", "Its runs, timed or not, include those on the perfect crystal, and any on an element, but not those behind its hull of competing phases."]}}